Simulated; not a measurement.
{"step": "SiF2CH3* → SiFCH3* + F*", "face": "Mo(110)", "about": "Part of a network of reactions for the thermal atomic layer deposition of Mo on itself. The slab was cut from the crystal at rev-vdW-DF2's lattice (a = 3.149 Å), and is 6.7 Å thick, with its lowest 50% of atoms held. In rev-vdW-DF2's tests of this slab with Cl, CO and an adatom, a finer k-mesh than the energies' moved an energy of adsorption by up to 0.03 eV (1.5%), a wider cell (where the site was the same) by 0.02 eV (0.8%), and more held layers by 0.02 eV (0.9%), where the percentages are of those energies' mean size. ", "method": "Plane-wave PAW DFT in our DFT code. rev-vdW-DF2 made the structures and vibrations, from starts that learned potentials proposed, and r²SCAN+rVV10, optB88-vdW and RPBE are single points on those structures. optB88-vdW is close kin to rev-vdW-DF2, so their agreement shows little, and RPBE has no dispersion, so it binds large fragments too weakly. A star marks what is adsorbed. Each fragment is alone in its cell on a clean face, where a film that grows is crowded and rough. Energies are electronic, with no zero-point energy unless they say so. The slab is Mo64, with its lowest 32 atoms held, in a cell of 1.12 nm² by 25 Å, with a dipole correction. Its k-mesh is 2×2 shifted for structures and 3×3 for energies, which are extrapolated from a Gaussian smearing of 0.2 eV. Each energy had a search for lower electronic states. rev-vdW-DF2's also tested for a magnet, and the other methods have spin only where it found one. Wavenumbers are with the slab held still, so by the reduced mass the stretch of a bond to one of its atoms is too low, by up to about half where that atom is much the lighter. Reactants and products are each at their lowest found, and apart, from runs that aren't among those timed here. Atoms count as bonded within 1.22 times the sum of their covalent radii plus 0.1 Å, and hollows of different stacking aren't told apart.", "search": "The learned potential PET-MAD began 18 scans and 40 guesses with the bonds half made, and refined the lowest, which it also tried at 24 other places. Another learned potential climbed from 32 copies of the lowest tops. DFT tried 3 of the lowest paths, and a lower one may exist. Moves between sites and conformers are taken to be faster than the step. One calculator jumped between all these structures, which is the likely cause of any warning on its trajectory's energy.", "known_errors": ["Against 15 barriers of small molecules on Ru, Rh, Ir and NiAl, derived from measurements (three are those of functionals that match molecular beams, one of them RPBE), the mean absolute error was 0.41 eV (46% of the mean size) in rev-vdW-DF2, 0.50 (55%) in r²SCAN+rVV10, 0.35 (39%) in optB88-vdW and 0.16 (18%) in RPBE. On average rev-vdW-DF2 put the 7 from the gas 0.56 eV (77%) too low, the 5 splittings on the surface 0.29 eV (31%) too low and the 3 recombinations 0.28 eV (22%) too high. In rev-vdW-DF2, 29 differences between them of over 0.2 eV (0.87 on average) were 58% off, and 86% had the right sign. So rev-vdW-DF2 missed our pass mark (0.2 eV and 25%, with differences under 50% off and 85% right in sign). RPBE met it. Trends between faces are barely tested. No measured case had a halogen, a precursor or a large ligand, or was on Mo or a silicide.", "A random 162 steps were searched again on PET-MAD alone, about three times as hard and from another seed. In rev-vdW-DF2 its top was over 0.1 eV lower (about 14% of a typical barrier) in 24, and that much higher in 11. Only 10 of the lower ones were converged saddles that lead to the products, and those were at most 0.5 eV lower.", "As a test of the program alone, VASP made r²SCAN+rVV10 single points on the same structures for 1099 steps of smaller fragments without spin. Its barriers differed from our DFT code's by a mean 0.004 eV (0.6% of their mean size), and by at most 0.03."], "outcome": "The top is a saddle that was converged on DFT's forces, with a negative curvature along its mode. DFT relaxations from its two sides gave the structures before and after it. Those could stop at 0.05 eV/Å, so either may be a shelf and no true minimum.", "top_above_the_reactants_eV": {"rev-vdW-DF2": 0.53, "r²SCAN+rVV10": 0.57, "optB88-vdW": 0.53, "RPBE": 0.63, "range": "0.10 eV, 18% of their mean size (0.04 eV without RPBE)"}, "reaction_energy_eV": {"rev-vdW-DF2": 0.19, "r²SCAN+rVV10": 0.17, "optB88-vdW": 0.26, "RPBE": 0.33, "range": "0.16 eV, 67% of their mean size (0.09 eV without RPBE)", "signs": "agree"}, "rates": {"about": "By transition-state theory, at kT/h over the highest in free energy of the top and the two sides, with no tunnelling, diffusion or count of equivalent paths. Where two fragments meet, a constant is per site, and is to be multiplied by both coverages. The adsorbate's atoms vibrate harmonically on a rigid slab, with imaginary modes and those under 50 cm⁻¹ raised to that, which understates the entropy of what is loosely bound.", "°C": [200, 300, 400], "forward": {"rev-vdW-DF2_zero_point_change_to_the_top_eV": -0.04, "rev-vdW-DF2_prefactor_over_the_top_at_300_°C_per_s": "6.8e+12", "log10_rate_constant_per_s": {"rev-vdW-DF2": [7.5, 8.5, 9.2], "r²SCAN+rVV10": [7.1, 8.1, 8.9], "optB88-vdW": [7.5, 8.5, 9.2], "RPBE": [6.5, 7.7, 8.5], "range": [1.0, 0.8, 0.7], "range_without_RPBE": [0.4, 0.4, 0.3]}}, "backward": {"rev-vdW-DF2_zero_point_change_to_the_top_eV": 0.01, "rev-vdW-DF2_prefactor_over_the_top_at_300_°C_per_s": "8.1e+12", "log10_rate_constant_per_s": {"rev-vdW-DF2": [9.2, 9.9, 10.4], "r²SCAN+rVV10": [8.5, 9.3, 9.9], "optB88-vdW": [9.9, 10.4, 10.8], "RPBE": [9.6, 10.2, 10.7], "range": [1.4, 1.1, 0.9], "range_without_RPBE": [1.4, 1.1, 0.9]}}}, "in_rev-vdW-DF2": {"apart": {"SiF2CH3*": "Si to 3 Mo; F to 1 Mo (×2)", "SiFCH3*": "C to 1 Mo; Si to 3 Mo", "F*": "F to 3 Mo"}, "along_the_path": {"before": {"eV_against_the_top_on_the_structures_mesh": -0.48, "parting_Si5–F6_Å": 1.7, "bonded": "Si to 3 Mo; F to 1 Mo (×2)"}, "top": {"eV_against_the_top_on_the_structures_mesh": 0.0, "parting_Si5–F6_Å": 2.35, "bonded": "Si to 3 Mo; F to 2 Mo; F to 1 Mo"}, "after": {"eV_against_the_top_on_the_structures_mesh": -0.02, "parting_Si5–F6_Å": 2.8, "bonded": "Si to 3 Mo; F to 2 Mo; F to 1 Mo"}}, "at_the_top": {"bonds_to_the_slab_Å": {"Si5–Mo(s)": [2.42, 2.9, 2.91], "F6–Mo(s)": [2.21, 2.23], "F7–Mo(s)": [2.44]}, "own_bonds_Å": {"C1–H2": 1.1, "C1–H3": 1.1, "C1–H4": 1.1, "C1–Si5": 1.87, "Si5–F7": 1.69}, "bader_charge_e": -0.8, "bader_charges_e": {"C1": -0.73, "H2": 0.03, "H3": 0.05, "H4": 0.03, "Si5": 1.44, "F6": -0.75, "F7": -0.87}, "work_function_eV": {"clean": 4.84, "with_it": 4.5}, "d_band_centre_of_the_bonded_atoms_when_clean_eV": -0.21, "largest_move_of_a_slab_atom_Å": 0.1, "wavenumbers_cm-1": "117i 64 81 87 109 149 176 199 220 309 361 637 700 717 774 1220 1388 1394 2941 3021 3044", "structure_Å": "C1 0.00 0.00 3.88; H2 0.19 1.08 3.85; H3 0.88 -0.52 4.29; H4 -0.86 -0.19 4.54; Si5 -0.38 -0.64 2.17; F6 1.88 -1.14 1.78; F7 -0.38 -2.31 2.42; Mo(s) -0.40 -2.55 -0.01; Mo(s) -1.29 0.12 0.06; Mo(s) 1.43 0.14 0.04; Mo(s) 2.43 -2.46 0.07"}}, "run_times": ["a search for a fragment's poses with the learned potential PET-MAD (71 atoms): 281 s on 16 vCPUs (AMD EPYC).", "a search for a step's saddles with the learned potential PET-MAD (71 atoms): 1,066 s on 16 vCPUs (Intel Xeon).", "rev-vdW-DF2 search for a saddle and its ends in our DFT code, with the learned potential PET-MAD choosing the steps (71 atoms): 1,949 s on 16 vCPUs (Intel Xeon).", "rev-vdW-DF2 relaxation of a slab in our DFT code (64 atoms): 29 s on 16 vCPUs (AMD EPYC).", "rev-vdW-DF2 single point on a slab in our DFT code, with a search for lower electronic states, 3 runs (64 to 71 atoms): 20 to 295 s each on 16 vCPUs (AMD EPYC).", "r²SCAN+rVV10 single point on a slab in our DFT code, with a search for lower electronic states, 2 runs (64 to 71 atoms): 166 to 580 s each on 16 vCPUs (AMD EPYC, Intel Xeon).", "optB88-vdW single point on a slab in our DFT code, with a search for lower electronic states, 2 runs (64 to 71 atoms): 41 to 55 s each on 16 vCPUs (AMD EPYC).", "RPBE single point on a slab in our DFT code, with a search for lower electronic states, 2 runs (64 to 71 atoms): 45 to 58 s each on 16 vCPUs (AMD EPYC).", "searches for saddles and their ends with a learned potential, and not DFT (71 atoms): 17 s on one shared H100.", "rev-vdW-DF2 force constants of an adsorbate by finite differences in our DFT code, 2 runs (71 atoms): 359 to 438 s each on 16 vCPUs (AMD EPYC, Intel Xeon)."]}